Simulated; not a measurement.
{"property": "capture of carriers at a defect's level", "host": "wurtzite ZnO", "formula": "ZnO", "space_group": "P6_3mc", "defect": "a vacancy of O next to a vacancy of O", "symbol": "v_O–v_O", "level": "(+1/0)", "series": ["Capture at the levels of v_O–v_O in wurtzite ZnO", "Capture at the (+1/0) level of v_O in wurtzite ZnO, alone and with a neighbouring defect"], "method": "Every value is calculated by DFT, and not measured, in our plane-wave PAW DFT code. Each is under its method's name: the screened hybrid HSE06; DD-r²SCAN, which is r²SCAN with a share of 1/ε∞ = 0.229 of unscreened exact exchange; the middle-range hybrid HISS; or plain r²SCAN, whose gap is too narrow. The cell has 140 sites, on r²SCAN's lattice, with one mean-value k-point and smooth cutoffs centred on 510 eV (HSE06 and HISS) and 540 eV (DD-r²SCAN and r²SCAN). Each charge's start came from a search of many sites, shapes and spins in r²SCAN and HSE06, on an earlier build. HSE06 relaxed those starts. To find two states that a downhill path joins, one charge's structure is then given the other charge and relaxed. Each method relaxed both states at those spins, and followed each along the line through the minima, with closed shells kept unpolarised. Lower electronic states were searched for at both minima's structures, and not at the other points. The points take a looser SCF tolerance than the default, which moved a test's energy by under 0.2 meV. Where the carrier leaves its orbital on the defect, the difference of the two curves is extended as a straight line. Levels have Kumagai and Oba's correction (Phys. Rev. B 89, 195205), and count from that method's own band edges. The ions beyond the cell are added, as a second vibration that a point charge displaces, to the relaxation energies, Huang–Rhys factors, light, barriers and cross-sections. Cross-sections follow Alkauskas, Yan and Van de Walle (Phys. Rev. B 90, 075202), on each method's anharmonic curves. All take HSE06's electron–phonon coupling with the bands within 26 meV of the edge, uncorrected for the cell's charge, and a point charge's Sommerfeld factor at HSE06's harmonic mean mass. That analysis is by our own code. There is no spin–orbit coupling, dispersion term, vibrational entropy or narrowing of the gap by vibrations.", "lab_check": {"result": "This kind missed most of the marks that were set before it was compared with measurements. Only its levels passed. The figures are HSE06's, mostly for Si, Ge and GaN, and no gate oxide or silicon nitride was checked.", "levels": "Passed in HSE06 and DD-r²SCAN, and missed in the other two. 55 of 57 were found, and missed by 0.13 eV on average (10% of the gap), and by up to 0.67. DD-r²SCAN's missed by 0.13, HISS's by 0.18 and r²SCAN's by 0.28. Differences within a host missed by 0.14 eV, which is 90% of their mean size, though those over 0.2 eV had the right sign in 93% of pairs. The only three in oxides (Ga₂O₃ and ZnO) were all about 0.4 eV too shallow (34 to 71% of their depth). HSE06's gaps of GaN and AlN are 8% too narrow, and the other hybrids' 5 to 16% too wide. Oxides' gaps may be further off.", "relaxation_energies": "Missed. 20 were too large by 0.17 eV on average (53% of the measured mean), as an offset and not a factor, and the other hybrids' were larger still. In GaN about 0.07 eV of that comes from how the measured ones are defined. Changes within a host were good to 28%, and those over 0.1 eV had the right sign in 96% of pairs. Ten phonon energies were 37% too low, largely as they leave out the ions beyond the cell.", "light": "Missed. All 16 energies were too low, by 0.45 eV on average (17%; DD-r²SCAN's missed by 12% and HISS's by 11%) and by up to 1.3 in ZnO, though changes over 0.2 eV within a host all had the right sign. Ten widths in GaN were within 11% on average, but their order was unreliable.", "cross_sections": "Missed badly. 30 of 44 got a value. The 16 that release under three times their relaxation energy were off by a median factor of 10, and by up to 10⁵. The other 14 were off by a median factor of about 6,000, and by up to 10¹⁰ or more, nearly all too low, as were all 7 at attractive centres.", "barriers": "Missed. The cross-sections' own had a value for only 11, which missed by 0.02 eV on average, or as much as their size. Of the 16 classical barriers on the curves, 8 were under 0.1 eV, and the rest were 0.12 to 2.3 eV. So a high barrier or a small cross-section here doesn't show that the real capture is slow."}, "known_error": "A random sample, of 69 levels of 25 defects, was repeated in HSE06 in a cell about twice as large, at one k-point. In gaps over 2 eV the levels moved by 0.3% of the gap on average, the relaxation energies by 1.5% of their mean and the barriers by 5% of theirs. In narrower gaps those were 1.3%, 7% and 27%, the last mostly in a few cases. Cross-sections typically moved under twofold, but at worst by over 10⁵ (in Ge). By the later, fuller set of those repeats, about one in nine distances between the minima, and one in seven Huang–Rhys factors, moved by 10% or more. Searching 26 crossings in all coordinates changed their barriers by about 20% of their mean, and lowered 5 by over 0.1 eV. In a small cell, VASP's HSE06 repeated 172 sums of the two relaxation energies to 0.3% of their mean in the wider gaps, and to 0.5% in the narrower. In one more it ended in another electronic state, and was 55% higher. A barrier that rests on an extended curve is rough. Searching 61 defects again, with three times the random moves, found a lower state at 7 of their 183 stable charges (4%).", "definitions": "Q is the mass-weighted distance along the straight line from the higher charge's minimum (x = 0) to the lower's (x = 1). A charge's relaxation energy is its energy at the other's structure above its own minimum. Its phonon energy is from the cell's curvature along Q about that minimum, and its Huang–Rhys factor counts the phonons in its relaxation. A barrier on the curves is the least classical energy at which the two states meet, with the carrier at its band's edge. Tunnelling or a crossing off the line can make a real activation energy far lower, and a repulsive centre's field adds to it. Marcus's is (released − λ)²/4λ, for the mean relaxation energy λ, where the two are within twofold. A capture is inverted if it releases more than the final charge's relaxation energy. Light's energies are vertical ones, between the level and that band's edge. They're given where they lie in the gap and both charges keep the carrier on the defect, and don't show that it glows. A width is at half height, for a Gaussian. It takes one vibration along the line for all those in the cell, and so is narrower than they would give wherever soft and stiff ones both take part. A cross-section is for direct capture by many phonons alone, into one final structure, and is the coefficient over √(3kT/m), with the density-of-states mass. It leaves out capture through excited or hydrogen-like states, other vibrations, Auger capture and light, so a real one can be far larger. The carrier is taken to be in its band, though many oxides trap holes by themselves. A host's atom between the sites, with an empty site beside it, has sometimes just swung aside by about 1 Å, with its bonds whole. A small v is a vacancy.", "notes_with_values_in_HSE06_unless_they_name_another_method": ["Some of these results are doubtful; see the notes after them."], "band_gap_eV": {"HSE06": 2.54, "DD-r²SCAN": 3.35, "HISS": 3.46, "r²SCAN": 1.26}, "level_above_valence_band_eV": {"HSE06": 1.56, "DD-r²SCAN": 2.12, "HISS": 2.23, "r²SCAN": 0.59}, "distance_between_the_minima_u½Å": {"HSE06": 5.23, "DD-r²SCAN": 5.32, "HISS": 5.37, "r²SCAN": 5.28}, "longest_move_of_an_atom_Å": {"HSE06": 0.33, "DD-r²SCAN": 0.32, "HISS": 0.32, "r²SCAN": 0.31}, "part_of_each_relaxation_energy_from_ions_beyond_the_cell_eV": 0.21, "states": [{"charge": 1, "net_spin_μB": 1, "structure_in_HSE06": "A 4-fold site of O is empty. A 4-fold site of O is empty. The two empty sites are 3.21 Å apart.", "relaxation_energy_eV": {"HSE06": 0.9, "DD-r²SCAN": 1.0, "HISS": 1.05, "r²SCAN": 0.77}, "phonon_energy_meV": {"HSE06": 14, "DD-r²SCAN": 15, "HISS": 15, "r²SCAN": 13}, "Huang_Rhys_factor": {"HSE06": 51.0, "DD-r²SCAN": 56.0, "HISS": 57.0, "r²SCAN": 46.0}}, {"charge": 0, "net_spin_μB": 0, "structure_in_HSE06": "A 4-fold site of O is empty. A 4-fold site of O is empty. The two empty sites are 3.21 Å apart.", "relaxation_energy_eV": {"HSE06": 1.02, "DD-r²SCAN": 1.07, "HISS": 1.13, "r²SCAN": 0.94}, "phonon_energy_meV": {"HSE06": 19, "DD-r²SCAN": 19, "HISS": 19, "r²SCAN": 19}, "Huang_Rhys_factor": {"HSE06": 46.0, "DD-r²SCAN": 48.0, "HISS": 51.0, "r²SCAN": 42.0}}], "electron_capture": {"reaction": "v_O–v_O(+1) + e⁻ → v_O–v_O(0)", "centre": "attractive", "energy_released_eV": {"HSE06": 0.99, "DD-r²SCAN": 1.23, "HISS": 1.24, "r²SCAN": 0.67}, "barrier_rests_on_an_extended_curve_in": "DD-r²SCAN and HISS", "barrier_on_the_curves_eV": {"HSE06": 0.0, "DD-r²SCAN": 0.01, "HISS": 0.0, "r²SCAN": 0.02}, "Marcus's_barrier_eV": {"HSE06": 0.0, "DD-r²SCAN": 0.01, "HISS": 0.0, "r²SCAN": 0.01}, "emitted_light_eV": {"DD-r²SCAN": 0.16, "HISS": 0.1}, "absorbed_light_that_frees_the_carrier_eV": {"HSE06": 1.89, "DD-r²SCAN": 2.23, "HISS": 2.28}, "doubts_on_the_cross_section": "A value over 1.7e-13 cm² passes what s-wave scattering allows at 300 K, so it only shows that the capture is very fast.", "direct_multiphonon_cross_section_at_300_K_cm²": {"HSE06": 6.3e-13, "DD-r²SCAN": 5.8e-13, "HISS": 6.4e-13, "r²SCAN": 2.3e-13}, "its_range_among_the_hybrids_in_decades": 0.0, "in_HSE06": {"coupling_eV_per_u½Å": 0.047, "coupling_taken_at": "v_O–v_O(0)", "Sommerfeld_factor_at_300_K": 8.9, "coefficient_at_300_K_cm³_per_s": 1.5e-05, "cross_section_cm²": {"150 K": 1.6e-12, "450 K": 3.6e-13}, "its_activation_energy_near_300_K_eV": -0.04}}, "hole_capture": {"reaction": "v_O–v_O(0) + h⁺ → v_O–v_O(+1)", "centre": "neutral", "energy_released_eV": {"HSE06": 1.56, "DD-r²SCAN": 2.12, "HISS": 2.23, "r²SCAN": 0.59}, "barrier_rests_on_an_extended_curve_in": "DD-r²SCAN and HISS", "barrier_on_the_curves_eV": {"DD-r²SCAN": "0.4 to 0.8, by where the extension begins", "HISS": "0.4 to 0.9, by where the extension begins", "r²SCAN": 0.02}, "Marcus's_barrier_eV": {"HSE06": 0.09, "DD-r²SCAN": 0.29, "HISS": 0.3, "r²SCAN": 0.02}, "emitted_light_eV": {"HSE06": 0.66, "DD-r²SCAN": 1.12, "HISS": 1.18}, "its_width_at_0_K_eV": {"HSE06": 0.34, "DD-r²SCAN": 0.36, "HISS": 0.36}, "absorbed_light_that_frees_the_carrier_eV": {"DD-r²SCAN": 3.19, "HISS": 3.36}, "doubts_on_the_cross_section": "The coupling along the line is very weak, as it is where symmetry forbids it, so other vibrations, or a band just past the edge, may carry the capture. With the coupling at v_O–v_O(0) instead, HSE06 gives 3e-20 cm².", "direct_multiphonon_cross_section_at_300_K_cm²": {"HSE06": 4.7e-19, "r²SCAN": 9.3e-17}, "in_HSE06": {"coupling_eV_per_u½Å": 0.0012, "coupling_taken_at": "v_O–v_O(+1)", "Sommerfeld_factor_at_300_K": 1.0, "coefficient_at_300_K_cm³_per_s": 4.2e-12, "cross_section_cm²": {"150 K": 2.6e-19, "450 K": 9.4e-19}, "its_activation_energy_near_300_K_eV": 0.04}}, "agreement_between_methods": {"the_level_lies": {"in the gap's upper half": "HSE06, DD-r²SCAN and HISS", "in the gap's lower half": "r²SCAN"}, "the_lower_barrier_on_the_curves_is": {"the electron's": "HSE06", "neither, within 0.05 eV or both too high": "r²SCAN"}, "the_electron's_capture_is": {"not inverted": "HSE06 and r²SCAN", "inverted": "DD-r²SCAN and HISS"}, "the_hole's_capture_is": {"inverted": "HSE06, DD-r²SCAN and HISS", "not inverted": "r²SCAN"}, "range_of_λ_among_the_hybrids_as_percent_of_its_mean": 12}, "atoms_in_HSE06": {"orbital_that_takes_the_carrier": "By Löwdin's projections at x = 0.5 and one k-point, which can make like atoms differ, it has 17% on Zn5 (mostly s), 15% on Zn6 (mostly s), 15% on Zn7 (mostly s), 6% on Zn4 (mostly s) and 5% on Zn1 (mostly p), and 4% on the half of the atoms that is furthest from the defect.", "bonds_and_near_distances_that_change_most_Å_from_+1_to_0": ["Zn1–Zn7 3.642 → 3.111", "Zn1–Zn6 3.637 → 3.107", "Zn6–Zn7 3.369 → 2.882", "Zn7–O4 1.938 → 2.008", "Zn6–O3 1.940 → 2.009", "Zn5–O1 1.946 → 2.013", "Zn7–O5 1.929 → 1.995", "O6–Zn6 1.930 → 1.995", "O2–Zn7 1.929 → 1.992"], "shortest_distances_between_a_vacancy's_neighbours_Å": ["Zn–Zn 2.83 → 2.89 (3.24 in the perfect crystal)", "Zn–Zn 2.83 → 2.89 (3.24 in the perfect crystal)", "Zn–Zn 2.77 → 2.96 (3.21 in the perfect crystal)", "Zn–Zn 2.97 → 2.90 (3.24 in the perfect crystal)", "Zn–Zn 3.04 → 2.90 (3.21 in the perfect crystal)", "Zn–Zn 3.05 → 2.91 (3.21 in the perfect crystal)"], "columns": "atom | place at x = 0, in Å from the defect's middle | move to x = 1, in Å | moments at x = 0 and 1, in μB | Bader charges likewise", "nearest_atoms": ["Zn1 | 0.00 -0.62 -0.99 | 0.00 -0.11 0.31 | 0.08 0.00 | 0.65 0.73", "Zn2 | -1.49 1.77 -0.73 | 0.04 -0.01 -0.01 | 0.02 0.00 | 1.04 0.98", "Zn3 | 1.49 1.77 -0.73 | -0.04 -0.01 -0.01 | 0.01 0.00 | 1.05 0.99", "Zn4 | 0.00 0.96 -3.26 | 0.00 -0.02 0.15 | 0.03 0.00 | 1.09 1.00", "Zn5 | 0.00 0.94 1.95 | 0.00 -0.25 -0.09 | 0.18 0.00 | 1.03 0.89", "Zn6 | 1.68 -1.89 1.97 | -0.24 0.14 -0.10 | 0.16 0.00 | 1.11 0.97", "Zn7 | -1.69 -1.90 1.97 | 0.24 0.14 -0.10 | 0.15 0.00 | 1.12 0.98", "O1 | 0.00 0.92 3.89 | 0.00 -0.01 -0.04 | 0.03 0.00 | -1.30 -1.30", "O2 | -1.60 -3.70 1.29 | 0.01 0.04 0.01 | 0.02 0.00 | -1.30 -1.30", "O3 | 1.61 -1.87 3.91 | -0.01 0.01 -0.03 | 0.03 0.00 | -1.30 -1.30", "O4 | -1.61 -1.87 3.91 | 0.01 0.01 -0.03 | 0.03 0.00 | -1.30 -1.30", "O5 | -3.21 -0.93 1.30 | 0.04 -0.01 0.01 | 0.02 0.00 | -1.30 -1.30", "O6 | 3.22 -0.93 1.30 | -0.04 -0.01 0.01 | 0.02 0.00 | -1.30 -1.30"]}, "curves_in_HSE06": {"columns": "x | Q in u½Å | the cell's energy in eV above its own minimum, of v_O–v_O(+1) | of v_O–v_O(0). Brackets mark a point that the curve leaves out, as one charge's electrons are changing their state there or before it, and a dash one that wasn't obtained.", "points": ["-2.73 | -14.28 | 3.012 | –", "-1.82 | -9.52 | 1.267 | –", "-0.99 | -5.20 | 0.527 | (1.912)", "-0.45 | -2.33 | 0.125 | (1.370)", "0.00 | 0.00 | 0.000 | 0.816", "0.25 | 1.31 | 0.044 | 0.508", "0.50 | 2.62 | 0.178 | 0.247", "0.75 | 3.92 | 0.400 | 0.067", "1.00 | 5.23 | 0.691 | 0.000", "1.37 | 7.16 | 1.202 | 0.180", "1.66 | 8.68 | (1.787) | 0.640", "1.94 | 10.13 | – | 1.448", "2.20 | 11.49 | – | 2.664"]}, "host_crystal": {"primitive_cell_Å": ["3.2354 0.0000 0.0000", "-1.6177 2.8020 0.0000", "0.0000 0.0000 5.2115"], "supercell_matrix": [[2, 4, -1], [1, -3, -1], [-4, -3, -1]], "nearest_image_Å": 12.4, "means_over_directions_in_r²SCAN": {"optical_permittivity": 4.36, "static_permittivity": 9.08, "mean_longitudinal_optical_phonon_meV": 70}, "masses_of_one_band_and_valley_in_HSE06": {"electron": {"density_of_states": 0.25, "harmonic_mean": 0.25}, "hole": {"density_of_states": 1.7, "harmonic_mean": 0.7}}}, "notes_on_the_results": {"notes_with_values_in_HSE06_unless_they_name_another_method": ["v_O–v_O(+1) is never the lowest charge (a negative U), by at least 0.24 eV: +2 and 0 are equal at 1.81 eV from the valence band's edge.", "In the search for starts this pair at 0 lay above its separated parts at every Fermi level, so there it isn't bound, and would last only while they can't move.", "In HSE06 the carrier moves to other atoms on the way to the valence band, and the curves follow it. Its first orbital might give a lower barrier.", "In DD-r²SCAN and HISS the range of the hole's barrier includes an extension from a point at which two orbitals seem to mix, which tends to be too high."]}, "run_times": ["HSE06 relaxation and search for lower electronic states in our DFT code, 3 runs (138 atoms): 17 to 24 s each on one H200.", "HSE06 in our DFT code: both charges' relaxations, the points of both curves, and the searches for lower electronic states (138 atoms): 121 s on one H200.", "HSE06 relaxation of the perfect supercell, and band edges in the primitive cell, in our DFT code (140 atoms): 13 s on one H200.", "HSE06 electron–phonon couplings with the band edges in our DFT code (138 atoms): 92 s on one H200.", "DD-r²SCAN in our DFT code: both charges' relaxations, the points of both curves, and the searches for lower electronic states (138 atoms): 161 s on one H200.", "DD-r²SCAN relaxation of the perfect supercell, and band edges in the primitive cell, in our DFT code (140 atoms): 17 s on one H200.", "HISS in our DFT code: both charges' relaxations, the points of both curves, and the searches for lower electronic states (138 atoms): 174 s on one H200.", "HISS relaxation of the perfect supercell, and band edges in the primitive cell, in our DFT code (140 atoms): 26 s on one H200.", "r²SCAN in our DFT code: both charges' relaxations, the points of both curves, and the searches for lower electronic states (138 atoms): 392 s on 32 vCPUs (AMD EPYC).", "r²SCAN relaxation of the perfect supercell, and band edges in the primitive cell, in our DFT code (140 atoms): 12 s on 32 vCPUs (AMD EPYC)."]}